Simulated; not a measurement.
{"formula": "Ba2PdZrSe5", "space_group": "Cmc2_1", "property": "orbital make-up of the electronic states", "method": {"name": "r²SCAN+rVV10, with Löwdin's projections of the states", "program": "our DFT code", "known_error": "In our tests on 61 crystals, our DFT code and VASP agreed within 0.05 eV on a centre and 1 point on a share nine times in ten, but another choice of orbitals often changes a share by 10 to 60% of itself, and typically moves a centre by 0.1 eV, or by 0.3 for an early metal's d and 0.7 for a metal's p."}, "notes": ["Our DFT code projects the states on free atoms' orbitals, made orthogonal by Löwdin's method, and our own script averages over energy, so counts and shares are approximate.", "A shell's centre is the mean energy of the middle 80% of its filled states, over all its element's atoms, and its marks are the means around their 10% and 90% points. Its count includes its share of the bonds, so a formally empty shell has one too.", "Energies are from the Fermi level, and states are counted down to −12 eV, or −17 for Ba 5p, Zr 4d and Se 4p. A shell may have gaps between its marks, so its centre is a mean and needn't be a level. Weight in a distant band can pull a mark far out, and the centre too.", "Densities of states are of both spins, and are converged to about 5%, except beside narrow peaks and in dips. Those at the Fermi level are averaged over about 0.1 eV, so beside a steep edge they take in its tail.", "The rest of the states lies in shells that aren't named, such as most elements' outer s, or in no orbital, as between the atoms. Most metals' empty p shells aren't projected on, so their neighbours' counts and shares take in part of that weight.", "The empty d shell of Ba is projected on for the shares, and not for the counts.", "The d shell of Ba is wide enough to take in part of the neighbours' states, so its weight at the Fermi level can be too high.", "These states are calculated without spin–orbit coupling, which would split Ba 5p and Se 4p."], "structure": {"cell": {"a": 4.049, "b": 18.323, "c": 13.088}, "sites": [["Ba", "4a", 0, 0.1199, 0], ["Ba", "4a", 0, 0.1277, 0.3591], ["Pd", "4a", 0, 0.4374, 0.1058], ["Zr", "4a", 0, 0.186, 0.6852], ["Se", "4a", 0, 0.036, 0.7088], ["Se", "4a", 0, 0.3062, 0.326], ["Se", "4a", 0, 0.3054, 0.0423], ["Se", "4a", 0, 0.332, 0.6787], ["Se", "4a", 0, 0.4948, 0.9333]], "relaxed_in": "r²SCAN+rVV10", "starting_structure": "a calculated one from the Alexandria database"}, "values": {"filled_shells": {"Ba 5p": {"electrons_per_atom": 6.0, "centre_eV": -12.57, "lower_mark_eV": -13.5, "upper_mark_eV": -11.5}, "Pd 4d": {"electrons_per_atom": 9.0, "centre_eV": -2.88, "lower_mark_eV": -4.4, "upper_mark_eV": -0.7}, "Zr 4d": {"electrons_per_atom": 2.7, "centre_eV": null, "lower_mark_eV": null, "upper_mark_eV": -1.2}, "Se 4p": {"electrons_per_atom": 4.9, "centre_eV": -2.45, "lower_mark_eV": -4.3, "upper_mark_eV": -0.7}}, "states_at_the_fermi_level_per_eV_per_atom": 0.36, "mean_states_per_eV_per_atom_in_ranges_from_the_fermi_level": {"−1.5 to 0 eV": 0.75, "−0.3 to 0 eV": 0.59, "0 to 0.3 eV": 0.35, "0 to 1.5 eV": 0.2}, "shares_at_the_fermi_level_percent": {"Se 4p": 60, "Pd 4d": 25, "Zr 4d": 7, "Ba 5d": 3, "the rest": 4}, "states_at_the_fermi_level_per_eV_per_atom_of_its_element": {"Ba 5d": 0.054, "Pd 4d": 0.83, "Zr 4d": 0.23, "Se 4p": 0.39}}, "ground_state": {"method": "r²SCAN+rVV10", "program": "our DFT code", "energy_above_hull_meV_per_atom": 121, "magnetic_order": "none"}, "notes_on_the_results": {"notes": ["Part of Zr 4d lies far down, among the s bands, which pull its lower mark down to −8.7 eV, and can pull its centre too, which comes out at −3.06 eV, so neither is given as a value.", "Within 1.5 eV of the Fermi level the density of states, per eV and atom and averaged over about 0.1 eV, is highest (1.17) at −1.35 eV. Within 1.5 eV of the Fermi level it is lowest (0.065) at +0.85 eV."]}, "run_times": {"this_property": ["Our DFT code, r²SCAN+rVV10 single point with density of states, 2 runs (18 atoms, 243 k-points, 1,445-point k-mesh for the density of states): 3.2 to 8.1 min each on 16 vCPUs.", "Of these, the runs added for the analysis of the shells (methods run: r²SCAN+rVV10) used 52 vCPU-minutes.", "Of these, the runs added for the analysis of the Fermi level (methods run: r²SCAN+rVV10) used 2.2 vCPU-hours.", "A calculation may also rest on runs that weren't added for it."]}}